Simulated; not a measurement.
{"formula": "LiBaRh2As2", "space_group": "P-3m1", "property": "orbital make-up of the electronic states", "method": {"name": "r²SCAN, with Löwdin's projections of the states", "program": "our DFT code", "known_error": "In our tests on 61 crystals, our DFT code and VASP agreed within 0.05 eV on a centre and 1 point on a share nine times in ten, but another choice of orbitals often changes a share by 10 to 60% of itself, and typically moves a centre by 0.1 eV, or by 0.3 for an early metal's d and 0.7 for a metal's p."}, "notes": ["Our DFT code projects the states on free atoms' orbitals, made orthogonal by Löwdin's method, and our own script averages over energy, so counts and shares are approximate.", "A shell's centre is the mean energy of the middle 80% of its filled states, over all its element's atoms, and its marks are the means around their 10% and 90% points. Its count includes its share of the bonds, so a formally empty shell has one too.", "Energies are from the Fermi level, and states are counted down to −12 eV, or −17 for Ba 5p, As 4s and As 4p. A shell may have gaps between its marks, so its centre is a mean and needn't be a level. Weight in a distant band can pull a mark far out, and the centre too.", "Densities of states are of both spins, and are converged to about 5%, except beside narrow peaks and in dips. Those at the Fermi level are averaged over about 0.1 eV, so beside a steep edge they take in its tail.", "The rest of the states lies in shells that aren't named, such as most elements' outer s, or in no orbital, as between the atoms. Most metals' empty p shells aren't projected on, so their neighbours' counts and shares take in part of that weight.", "The empty d shell of Ba is projected on for the shares, and not for the counts.", "The d shell of Ba is wide enough to take in part of the neighbours' states, so its weight at the Fermi level can be too high.", "These states are calculated without spin–orbit coupling, which would split Ba 5p."], "structure": {"cell": {"a": 4.236, "c": 7.529}, "sites": [["Li", "1a", 0, 0, 0], ["Ba", "1b", 0, 0, 0.5], ["Rh", "2d", "1/3", "2/3", 0.1212], ["As", "2d", "1/3", "2/3", 0.7994]], "relaxed_in": "r²SCAN", "starting_structure": "a calculated one from the Alexandria database"}, "values": {"filled_shells": {"Ba 5p": {"electrons_per_atom": 6.0, "centre_eV": -13.68, "lower_mark_eV": -14.1, "upper_mark_eV": -12.6}, "Rh 4d": {"electrons_per_atom": 8.5, "centre_eV": -2.66, "lower_mark_eV": -4.8, "upper_mark_eV": -0.9}, "As 4s": {"electrons_per_atom": 1.7, "centre_eV": -11.58, "lower_mark_eV": -12.7, "upper_mark_eV": -7.6}, "As 4p": {"electrons_per_atom": 3.9, "centre_eV": -3.85, "lower_mark_eV": -5.4, "upper_mark_eV": -1.0}}, "states_at_the_fermi_level_per_eV_per_atom": 0.44, "mean_states_per_eV_per_atom_in_ranges_from_the_fermi_level": {"−1.5 to 0 eV": 0.58, "−0.3 to 0 eV": 0.46, "0 to 0.3 eV": 0.42, "0 to 1.5 eV": 0.49}, "shares_at_the_fermi_level_percent": {"Rh 4d": 43, "As 4p": 27, "Ba 5d": 18, "As 4s": 3, "the rest": 9}, "states_at_the_fermi_level_per_eV_per_atom_of_its_element": {"Ba 5d": 0.47, "Rh 4d": 0.57, "As 4s": 0.034, "As 4p": 0.36}}, "ground_state": {"method": "r²SCAN", "program": "our DFT code", "energy_above_hull_meV_per_atom": 1, "magnetic_order": "none"}, "notes_on_the_results": {"notes": ["Within 1.5 eV of the Fermi level the density of states, per eV and atom and averaged over about 0.1 eV, is highest (1.58) at the lower end of that range. Within 1.5 eV of the Fermi level it is lowest (0.38) at +0.55 eV."]}, "run_times": {"this_property": ["Our DFT code, r²SCAN single point with density of states, 2 runs (6 atoms, 500 k-points, 2,916-point k-mesh for the density of states): 10 to 11 s each on 16 vCPUs (Intel Xeon).", "Of these, the runs added for the analysis of the shells (methods run: r²SCAN) used 2.9 vCPU-minutes.", "Of these, the runs added for the analysis of the Fermi level (methods run: r²SCAN) used 2.7 vCPU-minutes.", "A calculation may also rest on runs that weren't added for it."]}}